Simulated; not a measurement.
{"material": "La on InAlAs₂(110)", "family": "semiconductors under one contact", "design": {"semiconductor": "InAlAs2", "face": "(110)", "contact": "La"}, "name": "La on InAlAs₂(110)", "semiconductor": "InAlAs2", "semiconductor_face": "(110)", "contact": "La", "contact_structure": "fcc", "contact_space_group": "Fm-3m", "spin": "none, so any magnetic order is left out", "terminating_element": null, "segregated_element": null, "method": "Periodic cells of alternating semiconductor and contact, each with two interfaces and its own orientation of the contact, which takes the strain. The learned potential PET-MAD chose each cell's endings and arrangement. Our DFT code then relaxed all but the semiconductor's middle in r²SCAN (PAW, 480 eV). A barrier joins r²SCAN's Fermi level to the bulk's HSE06 band edges through the electrostatic potential in that middle, with spin–orbit coupling in the valence edge. It and the interface energy are means of the cell's two interfaces. The interface energy is against the bulk semiconductor and the strained contact, whose strain energy is the learned potential's, at the chemical potentials given, which are in the middle of any range that is left free, and against the pure element for any added atoms. That with no reservoir has each cell at the potentials that favour it least, of those that the two crystals allow with the difference between the two mixed elements held as given. A relaxation has settled once its forces are under 0.12 eV/Å and the next step promises under 0.03 eV, or once they are under 0.35 eV/Å and two steps have gained under 0.03 eV.", "check_against_measurements": {"summary": "The calculated electron barriers were compared with 84 published values, for cleanly laid metals and a few silicides on 16 semiconductors, and their difference between two semiconductors under one contact was 0.42 eV off (root mean square), or 0.38 eV without two partly finished cases. Diamond, SiC, GaN and ZnO were then set aside, as their barriers had been 0.6 to 1.2 eV off in separate checks of changing the contact, and on the other eleven it was 0.30 eV off, against 0.58 eV for predicting none, with barriers that were 0.16 eV too low on average, and nearly 0.4 eV on ZnS, ZnTe and CdTe. The difference between two contacts on one III–V crystal was worse than predicting none, and so was that between two nitrides or other such compounds on Si or Ge. On Ge, counting a later comparison, six of the seven contacts that were calculated under 0.35 eV measure 0.49 to 0.60. The ordered alloys, InAs, GaSb, AlSb, AlP, BP, BAs, BeTe, CdSe, the polar faces of CdS, compound contacts on any of these but Si and Ge, hole barriers, interface energies and the effect of changing the face are unchecked.", "properties": {"electron barrier": {"bar": "missed, with an error in a change of 0.42 eV, against a bar of 0.40 and 1.50 for predicting no change, once two partly finished cases are counted", "least_change_taken_as_resolved": "0.45 eV"}}, "failed": {"a barrier's change between two contacts on one III–V crystal": "an error in a change of 0.22 eV, against a bar of 0.40 and 0.17 for predicting no change", "a barrier's change between two nitrides or other such compounds on Si or Ge": "an error in a change of 0.36 eV, against a bar of 0.40 and 0.26 for predicting no change"}}, "notes": ["arsenic's chemical potential is against its layers as r²SCAN relaxed them, which lie much further apart than in grey arsenic", "every interface is clean and at 0 K; the search lets the outer 3 to 4 Å of each crystal mix, which for a reactive metal can take up most or all of the contact, as that may be only 11 Å thick", "the search is short and can miss the lowest arrangement, and the barriers have no image lowering or band bending", "the k-mesh is shifted to leave out the zone's centre, so states at a band's very edge aren't sampled; a negative barrier means that the Fermi level lies in the band, and its size is rough", "VASP supplied the band edges' small steps from the k-mesh to the true extrema, and the spin–orbit shift", "the two mixed elements' chemical potentials differ as the energies of formation of InAs and AlAs do, or as nearly as the contact allows", "InAlAs₂ is an ordered crystal, which stands for the alloy with equal parts"], "caution": "Some of these results are doubtful; see the notes after them.", "electron_barrier_eV": 0.41, "hole_barrier_eV": 0.95, "hse06_band_gap_eV": 1.36, "interface_energy_J_per_m2": -3.42, "interface_energy_with_no_reservoir_J_per_m2": -3.22, "values_are": "means over the cells", "cells_without_a_result": 0, "barrier_standard_error_eV": 0.14, "barrier_standard_error_is": "from the 0.14 eV by which such a contact's cells usually scatter", "chemical_potentials_against_the_elements_eV": {"In": -0.37, "Al": -0.85, "As": -0.37, "La": 0.0}, "cells": [{"contact_face": "(110)", "contact_strains_percent": [-3.3, -3.7], "area_angstrom2": 73.6, "formula": "Al18As41In18La29", "electron_barrier_eV": 0.41, "hole_barrier_eV": 0.95, "interface_energy_J_per_m2": -3.42, "depth_of_the_deepest_atom_whose_bonding_differs_from_the_bulks_angstrom": 4.1, "k_mesh": [4, 4, 1], "largest_force_eV_per_angstrom": 0.095, "relaxation_settled": true, "thickest_mixed_layer_angstrom": 8.1, "contact_atoms": 29, "contact_atoms_over_3.6_angstrom_from_the_semiconductors": 0, "structure_from_the_learned_potential": {"lattice_angstrom": [[4.156, 5.901, 0.0], [-8.311, 5.901, 0.0], [-3.737, 0.368, 39.541]], "species": ["As", "As", "La", "La", "As", "Al", "As", "As", "La", "La", "As", "Al", "La", "As", "As", "La", "La", "In", "In", "La", "In", "As", "Al", "Al", "Al", "As", "As", "As", "As", "As", "In", "In", "In", "Al", "As", "Al", "As", "Al", "As", "As", "As", "As", "In", "In", "In", "Al", "As", "Al", "As", "Al", "As", "As", "As", "As", "In", "In", "In", "Al", "As", "Al", "As", "Al", "As", "As", "As", "As", "In", "In", "In", "Al", "Al", "Al", "As", "As", "As", "La", "La", "As", "As", "In", "La", "La", "Al", "As", "La", "In", "As", "La", "In", "As", "La", "La", "As", "La", "La", "La", "La", "La", "La", "La", "La", "La", "La", "La", "La", "La"], "cartesian_positions_angstrom": [[-3.416, 5.506, -16.47], [2.613, 5.619, -17.019], [-1.093, 0.698, -14.164], [-2.061, 7.133, -14.334], [-7.222, 7.937, -15.671], [0.391, 5.356, -12.767], [-3.312, 9.77, -14.366], [-1.387, 3.746, -13.212], [-4.247, 4.398, -13.508], [2.186, 2.915, -12.958], [-0.169, 7.623, -12.099], [-2.641, 9.183, -11.853], [-2.184, 0.764, -10.127], [-4.064, 7.018, -11.839], [3.865, 5.002, -11.547], [-1.937, 5.793, -10.216], [-6.373, 6.117, -10.049], [-4.769, 3.316, -9.666], [0.536, 3.512, -10.025], [-4.234, 8.954, -9.056], [-2.07, 3.435, -8.334], [-2.041, 7.385, -7.479], [-0.129, 5.684, -7.419], [-4.023, 5.74, -7.392], [-8.227, 5.869, -7.34], [-6.15, 7.329, -7.341], [2.024, 7.019, -7.103], [-4.156, 4.554, -5.194], [-4.156, 10.455, -5.194], [0.0, 4.554, -5.194], [-2.078, 8.852, -5.194], [2.078, 2.951, -5.194], [-2.078, 2.951, -5.194], [-4.156, 5.901, -3.117], [-2.078, 7.249, -3.117], [4.156, 5.901, -3.117], [-6.233, 7.249, -3.117], [0.0, 5.901, -3.117], [2.078, 7.249, -3.117], [-4.156, 4.554, -1.039], [-4.156, 10.455, -1.039], [0.0, 4.554, -1.039], [-2.078, 8.852, -1.039], [2.078, 2.951, -1.039], [-2.078, 2.951, -1.039], [-4.156, 5.901, 1.039], [-2.078, 7.249, 1.039], [4.156, 5.901, 1.039], [-6.233, 7.249, 1.039], [0.0, 5.901, 1.039], [2.078, 7.249, 1.039], [-4.156, 4.554, 3.117], [-4.156, 10.455, 3.117], [0.0, 4.554, 3.117], [-2.078, 8.852, 3.117], [-6.233, 8.852, 3.117], [-2.078, 2.951, 3.117], [-4.156, 5.901, 5.194], [-2.078, 7.249, 5.194], [4.156, 5.901, 5.194], [-6.233, 7.249, 5.194], [0.0, 5.901, 5.194], [2.078, 7.249, 5.194], [-0.098, 4.624, 7.262], [-4.204, 4.499, 7.471], [-4.049, 10.437, 7.217], [-6.254, 9.04, 7.058], [-2.168, 8.455, 7.583], [-2.074, 2.857, 7.35], [-3.818, 6.619, 8.966], [0.204, 0.202, 9.088], [-0.432, 6.082, 9.277], [-6.129, 7.458, 9.128], [1.979, 7.061, 9.615], [-3.437, 6.575, 11.457], [-3.864, 3.563, 10.444], [2.093, 4.124, 10.448], [-0.866, 4.035, 10.702], [-3.365, 10.84, 11.136], [-6.1, 7.014, 12.353], [-0.904, 5.795, 12.981], [-1.059, 1.545, 12.767], [-4.293, 5.294, 13.486], [-3.857, 2.762, 13.408], [-2.85, 9.262, 13.512], [2.056, 4.042, 13.745], [-3.065, 6.73, 15.129], [-6.113, 7.014, 15.756], [0.245, 3.901, 15.962], [-1.088, 1.482, 15.793], [-2.997, 4.094, 16.31], [-0.099, 7.094, 16.164], [-1.915, 9.981, 16.327], [-4.888, 10.485, 16.79], [-0.738, 1.966, 18.726], [-5.62, 4.842, 19.173], [0.432, 4.96, 19.217], [-2.941, 7.8, 18.146], [-4.487, 10.718, 20.416], [0.375, 8.014, 20.848], [-5.861, 7.561, 20.733], [-2.596, 5.473, 20.039], [-2.685, 8.703, 22.343], [2.292, 5.655, 22.915], [-3.961, 4.993, 23.536], [-0.179, 3.143, 22.636]]}, "structure_relaxed_in_r2scan": {"lattice_angstrom": [[4.156, 5.901, 0.0], [-8.311, 5.901, 0.0], [-3.847, 0.403, 39.859]], "species": ["As", "As", "La", "La", "As", "Al", "As", "As", "La", "La", "As", "Al", "La", "As", "As", "La", "La", "In", "In", "La", "In", "As", "Al", "Al", "Al", "As", "As", "As", "As", "As", "In", "In", "In", "Al", "As", "Al", "As", "Al", "As", "As", "As", "As", "In", "In", "In", "Al", "As", "Al", "As", "Al", "As", "As", "As", "As", "In", "In", "In", "Al", "As", "Al", "As", "Al", "As", "As", "As", "As", "In", "In", "In", "Al", "Al", "Al", "As", "As", "As", "La", "La", "As", "As", "In", "La", "La", "Al", "As", "La", "In", "As", "La", "In", "As", "La", "La", "As", "La", "La", "La", "La", "La", "La", "La", "La", "La", "La", "La", "La", "La"], "cartesian_positions_angstrom": [[-3.362, 5.356, -16.379], [2.602, 5.681, -17.108], [-0.982, 0.668, -14.214], [-2.157, 7.222, -14.351], [-7.13, 7.921, -15.827], [0.421, 5.399, -12.937], [-3.345, 9.855, -14.423], [-1.236, 3.585, -13.04], [-4.138, 4.335, -13.449], [2.208, 2.931, -13.035], [-0.232, 7.568, -12.127], [-2.602, 9.262, -11.821], [-2.228, 0.899, -10.231], [-4.064, 7.057, -11.84], [3.814, 4.974, -11.494], [-1.974, 5.785, -10.194], [-6.398, 6.123, -10.079], [-4.69, 3.424, -9.618], [0.444, 3.452, -10.251], [-4.28, 8.939, -8.987], [-1.914, 3.454, -8.3], [-2.082, 7.424, -7.479], [-0.17, 5.729, -7.408], [-4.099, 5.75, -7.414], [-8.217, 5.846, -7.323], [-6.217, 7.345, -7.336], [2.033, 6.987, -7.13], [-4.156, 4.554, -5.194], [-4.156, 10.455, -5.194], [0.0, 4.554, -5.194], [-2.078, 8.852, -5.194], [2.078, 2.951, -5.194], [-2.078, 2.951, -5.194], [-4.156, 5.901, -3.117], [-2.078, 7.249, -3.117], [4.156, 5.901, -3.117], [-6.233, 7.249, -3.117], [0.0, 5.901, -3.117], [2.078, 7.249, -3.117], [-4.156, 4.554, -1.039], [-4.156, 10.455, -1.039], [0.0, 4.554, -1.039], [-2.078, 8.852, -1.039], [2.078, 2.951, -1.039], [-2.078, 2.951, -1.039], [-4.156, 5.901, 1.039], [-2.078, 7.249, 1.039], [4.156, 5.901, 1.039], [-6.233, 7.249, 1.039], [0.0, 5.901, 1.039], [2.078, 7.249, 1.039], [-4.156, 4.554, 3.117], [-4.156, 10.455, 3.117], [0.0, 4.554, 3.117], [-2.078, 8.852, 3.117], [-6.233, 8.852, 3.117], [-2.078, 2.951, 3.117], [-4.156, 5.901, 5.194], [-2.078, 7.249, 5.194], [4.156, 5.901, 5.194], [-6.233, 7.249, 5.194], [0.0, 5.901, 5.194], [2.078, 7.249, 5.194], [-0.073, 4.64, 7.264], [-4.233, 4.508, 7.463], [-4.005, 10.405, 7.164], [-6.238, 9.058, 7.053], [-2.223, 8.317, 7.677], [-2.059, 2.891, 7.352], [-3.978, 6.618, 8.936], [0.18, 0.14, 9.045], [-0.381, 6.146, 9.284], [-6.241, 7.471, 9.13], [2.017, 7.037, 9.56], [-3.419, 6.549, 11.409], [-3.857, 3.516, 10.394], [2.112, 4.12, 10.441], [-0.846, 4.019, 10.649], [-3.329, 10.758, 11.079], [-6.07, 6.914, 12.323], [-0.912, 5.8, 12.948], [-0.99, 1.564, 12.696], [-4.24, 5.248, 13.488], [-3.815, 2.747, 13.408], [-2.834, 9.259, 13.511], [2.066, 3.96, 13.696], [-3.028, 6.702, 15.113], [-6.085, 6.957, 15.696], [0.227, 3.851, 15.899], [-1.133, 1.491, 15.817], [-2.99, 4.077, 16.371], [-0.082, 7.032, 16.184], [-1.924, 9.923, 16.337], [-4.895, 10.498, 16.716], [-0.639, 1.812, 18.773], [-5.653, 4.782, 19.18], [0.5, 4.979, 19.211], [-3.038, 7.741, 18.162], [-4.634, 10.65, 20.531], [0.399, 8.056, 21.061], [-5.876, 7.26, 21.154], [-2.568, 5.563, 20.127], [-2.84, 8.714, 22.406], [2.3, 5.624, 23.137], [-3.992, 5.004, 23.797], [-0.19, 3.242, 22.808]]}}], "notes_on_the_results": {"notes": ["in cell 1 the two interfaces together are rich in the semiconductor's anions, as the search could choose among a face's endings and add atoms; a real contact with fewer to draw on could have another barrier", "in cell 1 none of the contact's atoms is clear of the semiconductor's, so the Fermi level is the reacted layer's, which needn't be a metal", "in its cell the two crystals have mixed, so the interface isn't abrupt: the barrier there is that of the mixed layer found, and not of the contact's own crystal and face, and the interface energy includes the heat of that reaction, as far as this thin cell and short search let it go", "the search could add or remove atoms at the chemical potentials given, as if from a reservoir, and the interface energy includes what that gained; had the two crystals been their only source, with pure elements left over or the alloy's proportions shifted, the same cells would give −3.22 J/m², or less if those elements reacted in turn", "in cell 1 the thin contact has sheared, changed its structure or lost its order, as most atoms in its middle have left its crystal's sites, and the interface energy includes what that gained"]}, "run_times": ["structure search with the learned potential PET-MAD (106 atoms): 431 s on 16 vCPUs (AMD EPYC).", "r²SCAN relaxation in our DFT code (106 atoms): 213 s on 16 vCPUs (AMD EPYC).", "r²SCAN single point in our DFT code (106 atoms): 754 s on 16 vCPUs (AMD EPYC)."]}